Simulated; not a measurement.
{"formula": "Ba4AgCuO6", "space_group": "Cmcm", "property": "band gap", "method": {"name": "HSE06, without phonons or spin–orbit coupling, but for the values that name the coupling", "program": "dft", "known_error": "In our one test on a compound with trivalent Cu, Ag or Au, the mixed-valent AgO, HSE06's gap was a few tenths of an eV narrower than the measured one, though it often overstates other metals' gaps between d levels."}, "notes": ["If this gap lies between the filled and the empty d levels of Ag and Cu, HSE06 may overstate it, since in pyrite it sets such levels over 1 eV farther apart than GW does (Zhang and Jiang, 2021, Front. Chem. 9, 747972).", "HSE06's band edges were sought on its k-mesh, at points where the ground state's bands lie at or near their edges, and where its own levels pointed to a narrower gap. So a place that symmetry doesn't fix is usually taken from those bands, and is only rough.", "Coordinates of k are in the reciprocal axes of the conventional cell."], "values": {"band_gap_eV": 2.28, "gap_type": "indirect", "valence_top_at": "near k = (0, 0.24, 0)", "conduction_bottom_at": "near k = (1, 0, 0.33)", "least_direct_gap_eV": 2.42, "least_direct_gap_at": "near k = (0, 0.28, 0)", "band_gap_with_spin_orbit_eV": 2.27}, "structure": {"cell": {"a": 13.126, "b": 5.708, "c": 11.317}, "sites": [["Ag", "4c", 0, 0.4267, 0.25], ["Ba", "8e", 0.3529, 0, 0], ["Ba", "8g", 0.1434, 0.9415, 0.25], ["Cu", "4a", 0, 0, 0], ["O", "8e", 0.1445, 0, 0], ["O", "8f", 0, 0.2509, 0.6015], ["O", "8g", 0.1599, 0.4194, 0.25]], "relaxed_in": "r²SCAN", "starting_structure": "a guess, made by putting other elements into another crystal's structure, and relaxing or resizing it with learned potentials"}, "ground_state": {"method": "r²SCAN", "program": "dft", "energy_above_hull_meV_per_atom": 0, "band_gap_eV": 1.41, "magnetic_order": "none"}, "notes_on_the_results": {"notes": ["The gap with spin–orbit coupling is HSE06's, less the 0.01 eV that the coupling takes from the gap in r²SCAN on this structure.", "In hindsight, the test on AgO probably shows no error of HSE06's."]}, "run_times": {"this_property": ["HSE06 single point with band energies (24 atoms, 40 k-points, bands at 5 k-points): 40 s on 32 vCPUs (AMD EPYC).", "r²SCAN+SOC single point with band energies (24 atoms, 24 k-points, with a search for the band edges over many further k-points): 33 s on 16 vCPUs (AMD EPYC).", "Together these used 30 vCPU-minutes.", "Of these, the runs added for a study of the band edges with spin–orbit coupling (methods run: r²SCAN+SOC) used 8.8 vCPU-minutes.", "A calculation may also rest on runs that weren't added for it."]}}